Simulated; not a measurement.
{"formula": "C8H7N5O2", "space_group": "P-1", "property": "spin–orbit splittings at the band edges", "method": {"name": "r²SCAN with spin–orbit coupling", "program": "dft", "known_error": "In our tests on 11 semiconductors with no atom heavier than tellurium, r²SCAN's split-off energies were typically 5% under the measured ones (in Carrier and Wei, arXiv:cond-mat/0403409), while its gaps are usually too narrow, and its spin splittings have had only one test against measurement (Sakano et al., arXiv:1205.3005)."}, "notes": ["The bands, and so the gap, were made self-consistent with spin–orbit coupling, with no atom moved.", "The crystal has an inversion, which with time reversal keeps every level twofold, so no band's spins are split.", "Coordinates of k are in the reciprocal axes of the conventional cell.", "The remaining notes are on the crystal's structure and ground state.", "In a crystal of molecules, the gap in r²SCAN+rVV10 was typically 35 to 45% narrower than by G₀W₀ in our tests."], "structure": {"cell": {"a": 6.863, "b": 6.977, "c": 10.273, "alpha": 77.51, "beta": 73.2, "gamma": 68.79}, "sites": [["C", "2i", 0.0964, 0.2059, 0.1796], ["C", "2i", 0.1989, 0.6774, 0.4945], ["C", "2i", 0.1928, 0.0814, 0.0667], ["C", "2i", 0.2074, 0.8723, 0.0875], ["C", "2i", 0.2695, 0.1737, 0.9359], ["C", "2i", 0.2984, 0.7564, 0.9789], ["C", "2i", 0.3609, 0.0591, 0.8267], ["C", "2i", 0.3746, 0.8513, 0.8503], ["H", "2i", 0.1155, 0.8008, 0.4254], ["H", "2i", 0.1466, 0.7998, 0.1879], ["H", "2i", 0.2239, 0.5261, 0.4686], ["H", "2i", 0.2553, 0.336, 0.9197], ["H", "2i", 0.3521, 0.6943, 0.4913], ["H", "2i", 0.3077, 0.5955, 0.9946], ["H", "2i", 0.4188, 0.1285, 0.7247], ["O", "2i", 0.4382, 0.1943, 0.3728], ["O", "2i", 0.4553, 0.5543, 0.7538], ["N", "2i", -0.0116, 0.1454, 0.3029], ["N", "2i", -0.0021, 0.4624, 0.2917], ["N", "2i", 0.0681, 0.6915, 0.6328], ["N", "2i", 0.1032, 0.3994, 0.1721], ["N", "2i", 0.4705, 0.7291, 0.7361]], "relaxed_in": "r²SCAN+rVV10", "starting_structure": "a measured one from the Crystallography Open Database"}, "values": {"r²SCAN_gap_without_the_coupling_eV": 2.57, "r²SCAN_gap_with_the_coupling_eV": 2.57, "valence_top_at": "near k = (0.08, 0.33, 0)", "conduction_bottom_at": "near k = (−0.15, 0.35, 0.48)", "valence_spin_splitting_meV": 0, "valence_spin_splitting_coefficient_α_eV_Å": 0, "conduction_spin_splitting_meV": 0, "conduction_spin_splitting_coefficient_α_eV_Å": 0}, "ground_state": {"method": "r²SCAN+rVV10", "program": "dft", "energy_above_hull_meV_per_atom": 408, "magnetic_order": "none"}, "notes_on_the_results": {"notes": ["Without the coupling, neither edge is a threefold level that lies clear of the other bands, so no split-off energy is given."]}, "run_times": {"this_property": ["r²SCAN single point, 2 runs (44 atoms): 6 s (24 k-points) and 25 s (108 k-points) on 16 vCPUs.", "r²SCAN single point with band energies, 2 runs (44 atoms, 24 k-points): 19 s (bands at 46 k-points) and 21 s (bands at 91 k-points) on 16 vCPUs (Intel Xeon).", "r²SCAN+SOC single point with band energies (44 atoms, 24 k-points, with a search for the band edges over many further k-points): 21 s on 16 vCPUs (Intel Xeon).", "Together these used 25 vCPU-minutes."]}}